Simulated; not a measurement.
{"formula": "Ni2IrPd", "space_group": "P4/mmm", "property": "plasma frequency and Fermi velocity", "method": {"name": "r²SCAN", "program": "The DFT code and BoltzTraP2 26.3.1", "known_error": "In our tests on 28 metals, its plasma frequencies missed the measured ones by 13% in the median and were mostly too high, most of all in the magnets Fe and FeSn, at 1.7 and 2.6 times the measured."}, "notes": ["BoltzTraP2 interpolated the bands from 450 irreducible k-points. The sums over the Fermi surface are at 300 K, without spin–orbit coupling. The plasma frequency is Drude's, unscreened. All electrons are taken to have one mean free path λ, which isn't calculated. Correlations that make electrons heavier are left out.", "These are the figures of the magnetic order that is given, and can change much with that order.", "The remaining notes are on the crystal's structure and ground state.", "r²SCAN can give a metal moments that are too large, or that the real one lacks, and can choose the wrong order."], "structure": {"cell": {"a": 2.668, "c": 7.121}, "sites": [["Ni", "2g", 0, 0, 0.2433], ["Ir", "1c", 0.5, 0.5, 0], ["Pd", "1d", 0.5, 0.5, 0.5]], "relaxed_in": "r²SCAN", "starting_structure": "a calculated one from the Alexandria database"}, "values": {"plasma_frequency_eV": 3.92, "rms_fermi_velocity_1e5_m_per_s": 3.08, "resistivity_times_mean_free_path_1e-16_ohm_m2": 11.5, "lowest_plasma_frequency_eV": 1.88, "highest_plasma_frequency_eV": 4.62, "resistivity_times_mean_free_path_along_best_axis_1e-16_ohm_m2": 8.45, "resistivity_times_mean_free_path_along_worst_axis_1e-16_ohm_m2": 40.4}, "ground_state": {"method": "r²SCAN", "program": "dft", "energy_above_hull_meV_per_atom": 55, "magnetic_order": "antiferromagnetic"}, "notes_on_the_results": {"notes": ["The plasma frequency is 4.62 eV in the ab plane and 1.88 along c, with a root mean square of 3.92. On their own k-mesh, these sums have 0.79 states per eV and atom at the Fermi level.", "The resistivity times λ is 8.45 × 10⁻¹⁶ Ω m² in the ab plane and 40.4 along c, with a harmonic mean of 11.5."]}, "run_times": {"this_property": ["r²SCAN single point with band energies, 5 runs (8 atoms, 2,028 k-points, spin-polarised): from 19 s (bands at 84 k-points) to 42 s (bands at 450 k-points) on 16 vCPUs (AMD EPYC), summing to 2.6 min.", "BoltzTraP2, band interpolation and Boltzmann transport, 3 runs (8 atoms, 20 bands): from 9 s (84 irreducible k-points) to 12 s (450 irreducible k-points) on 4 vCPUs (AMD EPYC), summing to 31 s.", "Together these used 44 vCPU-minutes."]}}